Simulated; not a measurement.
{"formula": "Tl2Hg3Te4", "space_group": "C2/c", "property": "formation and cohesive energy", "units": {"formation energy": "eV per atom", "cohesive energy": "eV per atom"}, "notes": ["The measured volume is a single paper's, mostly at room temperature, and other papers' can differ from it by 1 or 2%.", "These energies are for 0 K, without zero-point motion, and without spin–orbit coupling unless their method names it.", "The starting structure is a measured one from the Crystallography Open Database, with 18 atoms in the primitive cell.", "A method without structure_from relaxed the crystal itself. Its time sums all of its runs on this crystal, with any search of magnetic orders. A method with structure_from starts from that ground state, whose runs its time leaves out, and so does one with relaxed_again_from, which then relaxes the crystal by its own method. Runs on elements and free atoms, which many crystals share, are mostly left out too. Machines differ, so like runs' times can differ severalfold. K-points are counted before symmetry."], "caution": "Some of these results are doubtful; see the notes after them.", "calculated": {"the local density approximation": [{"method": "LDA", "program": "our DFT code", "notes": ["Its PAW files were made for PBE, and in tests two programs' LDA formation energies typically differed by 0.01 eV per atom, and by 0.02 in oxides."], "values": {"formation energy": -0.147}, "volume_above_measured_percent": -5.4, "vCPU_hours": 0.4, "longest_run": "Our DFT code, LDA single point (18 atoms, 120 k-points): 23 s on 16 vCPUs (Intel Xeon)"}], "GGAs": [{"method": "AM05", "program": "VASP 6.6.1", "values": {"formation energy": -0.185}, "volume_above_measured_percent": 2.8}, {"method": "BLYP", "program": "our DFT code", "caution": "Some of these results are doubtful; see the notes after them.", "values": {"formation energy": -0.167}, "volume_above_measured_percent": 76.8, "vCPU_hours": 0.95, "longest_run": "Our DFT code, BLYP relaxation (18 atoms, 15 k-points, 18 steps): 1.7 min on 4 vCPUs (AMD EPYC)"}, {"method": "PBE", "program": "VASP 6.6.1", "values": {"formation energy": -0.2}, "volume_above_measured_percent": 13.0, "notes_on_the_results": {"notes": ["Its formation energy is from hcp Tl (space group P6_3/mmc), simple cubic Hg (space group Pm-3m, not its usual form) and trigonal Te (space group P3_121)."]}}, {"method": "PBE", "program": "our DFT code", "values": {"formation energy": -0.197}, "volume_above_measured_percent": 13.0, "vCPU_hours": 0.61, "longest_run": "Our DFT code, PBE relaxation (18 atoms, 32 k-points, 10 steps): 34 s on 16 vCPUs (Intel Xeon)"}, {"method": "PBEsol", "program": "our DFT code", "values": {"formation energy": -0.166}, "volume_above_measured_percent": -0.9, "vCPU_hours": 0.54, "longest_run": "Our DFT code, PBEsol relaxation (18 atoms, 32 k-points, 10 steps): 31 s on 16 vCPUs (Intel Xeon)"}, {"method": "PBEsol", "program": "VASP 6.6.1", "values": {"formation energy": -0.166}, "volume_above_measured_percent": -0.9}, {"method": "revPBE", "program": "our DFT code", "caution": "Some of these results are doubtful; see the notes after them.", "values": {"formation energy": -0.185}, "volume_above_measured_percent": 66.8, "vCPU_hours": 0.89, "longest_run": "Our DFT code, revPBE relaxation (18 atoms, 32 k-points, 21 steps): 91 s on 16 vCPUs (Intel Xeon)"}, {"method": "RPBE", "program": "our DFT code", "caution": "Some of these results are doubtful; see the notes after them.", "values": {"formation energy": -0.174}, "volume_above_measured_percent": 69.6, "vCPU_hours": 0.75, "longest_run": "Our DFT code, RPBE relaxation (18 atoms, 32 k-points, 16 steps): 70 s on 16 vCPUs (AMD EPYC)"}], "GGAs with dispersion forces": [{"method": "BEEF-vdW", "program": "VASP 6.6.1", "values": {"formation energy": -0.138}, "volume_above_measured_percent": 18.9, "notes_on_the_results": {"notes": ["Its formation energy is from hcp Tl (space group P6_3/mmc), fcc Hg (space group Fm-3m, not its usual form; BEEF-vdW hardly binds mercury, so this is a much expanded insulator, and not the metal) and trigonal Te (space group P3_121)."]}}, {"method": "optB86b-vdW", "program": "VASP 6.6.1", "values": {"formation energy": -0.16}, "volume_above_measured_percent": 2.7}, {"method": "optB88-vdW", "program": "VASP 6.6.1", "values": {"formation energy": -0.163}, "volume_above_measured_percent": 6.9}, {"method": "PBE+D3", "program": "our DFT code", "values": {"formation energy": -0.164}, "volume_above_measured_percent": 0.9, "vCPU_hours": 0.52, "longest_run": "Our DFT code, PBE+D3 relaxation (18 atoms, 32 k-points, 9 steps): 25 s on 16 vCPUs (AMD EPYC)"}, {"method": "rev-vdW-DF2", "program": "VASP 6.6.1", "values": {"formation energy": -0.162}, "volume_above_measured_percent": 3.9}, {"method": "revPBE+D3", "program": "our DFT code", "values": {"formation energy": -0.152}, "volume_above_measured_percent": -1.4, "vCPU_hours": 0.64, "longest_run": "Our DFT code, revPBE+D3 relaxation (18 atoms, 32 k-points, 10 steps): 46 s on 16 vCPUs (Intel Xeon)"}, {"method": "rVV10", "program": "VASP 6.6.1", "values": {"formation energy": -0.148}, "volume_above_measured_percent": 8.4}, {"method": "vdW-DF-cx", "program": "VASP 6.6.1", "values": {"formation energy": -0.152}, "volume_above_measured_percent": -0.6}, {"method": "vdW-DF2", "program": "VASP 6.6.1", "values": {"formation energy": -0.12}, "volume_above_measured_percent": 27.0}, {"method": "vdW-DF3-opt2", "program": "VASP 6.6.1", "values": {"formation energy": -0.158}, "volume_above_measured_percent": 2.8}], "meta-GGAs": [{"method": "LAK", "program": "VASP 6.6.1", "values": {"formation energy": -0.183}, "volume_above_measured_percent": 22.9}, {"method": "MS2", "program": "VASP 6.6.1", "values": {"formation energy": -0.183}, "volume_above_measured_percent": -0.1}, {"method": "OFR2", "program": "VASP 6.6.1", "notes": ["In our tests this functional took one or more elements, which it isn't run on, to energies that seem too low by over 0.1 eV per atom. A compound could do the same."], "values": {"formation energy": -0.218}, "volume_above_measured_percent": 1.9}, {"method": "revTPSS", "program": "VASP 6.6.1", "notes": ["In our tests this functional took one or more elements, which it isn't run on, to energies that seem too low by over 0.1 eV per atom. A compound could do the same."], "values": {"formation energy": -0.176}, "volume_above_measured_percent": 1.2}, {"method": "r²SCAN", "program": "our DFT code", "values": {"formation energy": -0.26, "cohesive energy": 1.89}, "volume_above_measured_percent": 8.3, "vCPU_hours": 0.5, "longest_run": "Our DFT code, r²SCAN single point with band energies (18 atoms, 15 k-points, bands at 54 k-points): 27 s on 16 vCPUs (Intel Xeon)"}, {"method": "r²SCAN", "program": "VASP 6.6.1", "values": {"formation energy": -0.263, "cohesive energy": 1.88}, "volume_above_measured_percent": 8.5}, {"method": "r²SCAN", "program": "ABINIT 10.8.3", "values": {"formation energy": -0.257}, "volume_above_measured_percent": 8.0}, {"method": "r²SCAN+D3", "program": "our DFT code", "values": {"formation energy": -0.247}, "volume_above_measured_percent": 3.6, "vCPU_hours": 0.45, "longest_run": "Our DFT code, r²SCAN+D3 single point with band energies (18 atoms, 15 k-points, bands at 50 k-points): 30 s on 16 vCPUs (Intel Xeon)"}, {"method": "r²SCAN+D4", "program": "our DFT code", "values": {"formation energy": -0.255}, "volume_above_measured_percent": 7.0, "vCPU_hours": 0.4, "longest_run": "Our DFT code, r²SCAN+D4 relaxation (18 atoms, 60 k-points, 2 steps): 26 s on 16 vCPUs (Intel Xeon)"}, {"method": "r²SCAN+rVV10", "program": "our DFT code", "values": {"formation energy": -0.239, "cohesive energy": 2.12}, "volume_above_measured_percent": 2.5, "vCPU_hours": 0.55, "longest_run": "Our DFT code, r²SCAN+rVV10 relaxation (18 atoms, 15 k-points, 5 steps): 65 s on 4 vCPUs (AMD EPYC 7R32)"}, {"method": "r²SCAN-L", "program": "VASP 6.6.1", "notes": ["In our tests this functional took one or more elements, which it isn't run on, to energies that seem too low by over 0.1 eV per atom. A compound could do the same."], "values": {"formation energy": -0.236}, "volume_above_measured_percent": 10.4}, {"method": "SCAN", "program": "VASP 6.6.1", "values": {"formation energy": -0.219}, "volume_above_measured_percent": 5.5}, {"method": "r²SCAN+rVV10, corrected for spin–orbit coupling", "program": "our DFT code", "structure_from": "r²SCAN+rVV10", "spin_orbit_shift_from": {"formation energy": "r²SCAN+rVV10+SOC in our DFT code"}, "values": {"formation energy": -0.221}, "vCPU_hours": 0.089, "longest_run": "Our DFT code, r²SCAN+rVV10+SOC single point with band energies (18 atoms, 24 k-points, bands at 10 k-points): 80 s on 4 vCPUs (Intel Xeon 6975P-C)"}, {"method": "r²SCAN, corrected for spin–orbit coupling", "program": "our DFT code", "structure_from": "r²SCAN", "spin_orbit_shift_from": {"formation energy": "r²SCAN+SOC in our DFT code"}, "values": {"formation energy": -0.243}, "vCPU_hours": 0.089, "longest_run": "Our DFT code, r²SCAN+SOC single point with band energies (18 atoms, 15 k-points, bands at 11 k-points): 20 s on 16 vCPUs (Intel Xeon)"}], "hybrid functionals": [{"method": "B3LYP", "program": "our DFT code", "caution": "Some of these results are doubtful; see the notes after them.", "values": {"formation energy": -0.254}, "volume_above_measured_percent": 43.1, "vCPU_hours": 5.3, "longest_run": "Our DFT code, B3LYP relaxation (18 atoms, 15 k-points, 13 steps): 8.9 min on 16 vCPUs (Intel Xeon)"}, {"method": "HSE06", "program": "our DFT code", "values": {"formation energy": -0.286}, "volume_above_measured_percent": 10.9, "vCPU_hours": 1.8, "longest_run": "Our DFT code, HSE06 relaxation (18 atoms, 15 k-points, 7 steps): 3.0 min on 16 vCPUs (Intel Xeon)"}, {"method": "HSE06", "program": "VASP 6.6.1", "values": {"formation energy": -0.293}, "volume_above_measured_percent": 9.5}, {"method": "HSE06+D3", "program": "our DFT code", "values": {"formation energy": -0.238}, "volume_above_measured_percent": -3.4, "vCPU_hours": 1.5, "longest_run": "Our DFT code, HSE06+D3 relaxation (18 atoms, 15 k-points, 7 steps): 1.8 min on 16 vCPUs (AMD EPYC)"}, {"method": "HSEsol", "program": "our DFT code", "values": {"formation energy": -0.257}, "volume_above_measured_percent": 1.1, "vCPU_hours": 11, "longest_run": "Our DFT code, HSEsol relaxation (18 atoms, 15 k-points, 10 steps): 24 min on 16 vCPUs (AMD EPYC)"}, {"method": "PBE0", "program": "our DFT code", "values": {"formation energy": -0.299}, "volume_above_measured_percent": 10.6, "vCPU_hours": 2.2, "longest_run": "Our DFT code, PBE0 relaxation (18 atoms, 15 k-points, 8 steps): 4.0 min on 16 vCPUs (Intel Xeon)"}, {"method": "r²SCAN0", "program": "our DFT code", "values": {"formation energy": -0.341}, "volume_above_measured_percent": 8.5, "vCPU_hours": 1.5, "longest_run": "Our DFT code, r²SCAN0 relaxation (18 atoms, 15 k-points, 7 steps): 1.9 min on 16 vCPUs (AMD EPYC)"}, {"method": "r²SCANh", "program": "our DFT code", "values": {"formation energy": -0.292}, "volume_above_measured_percent": 8.5, "vCPU_hours": 1.5, "longest_run": "Our DFT code, r²SCANh relaxation (18 atoms, 15 k-points, 7 steps): 2.0 min on 16 vCPUs (AMD EPYC)"}, {"method": "HSE06, corrected for spin–orbit coupling", "program": "our DFT code", "structure_from": "HSE06", "spin_orbit_shift_from": {"formation energy": "r²SCAN+SOC in our DFT code"}, "values": {"formation energy": -0.269}, "vCPU_hours": 0.59, "longest_run": "Our DFT code, HSE06+SOC single point (18 atoms, 9 k-points): 48 s on 32 vCPUs (AMD EPYC)"}]}, "notes_on_the_results": {"notes_on_several_methods": [{"methods": ["BLYP", "revPBE", "RPBE", "B3LYP"], "note": "Its relaxation moved far from the starting structure, so its bonding may differ from the real crystal's."}, {"methods": ["RPBE", "vdW-DF2", "LAK", "r²SCAN-L"], "note": "Its formation energy is from hcp Tl (space group P6_3/mmc), fcc Hg (space group Fm-3m, not its usual form) and trigonal Te (space group P3_121)."}]}}